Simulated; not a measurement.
{"formula": "La2O3", "space_group": "Ia-3", "property": "point defect", "of": {"defect": "F on O's site"}, "method": {"name": "HSE06 supercell at one k-point, with the atoms relaxed from where r²SCAN left them after a search in PBEsol, and corrected for its size, with r²SCAN's changes of energy in a larger supercell of 160 atoms", "program": "VASP 6.6.1, with our DFT code for the band gap and the permittivities, and pydefect 0.10.1 for the correction", "known_error": "Twenty donors' levels were 0.13 eV from measured ones on average, but the eight deeper than 0.1 eV were 0.3 off and the worst 1.2; those tests had no larger supercell and no relaxation in the hybrid."}, "notes": ["Charges from +1 to −1 were calculated, in a supercell of 80 atoms whose images lie 11.4 Å apart. There, at one mean-value k-point, away from Γ, VASP relaxed twelve defect structures with PBEsol, and then, with r²SCAN, the best at each charge that the defect held. A relaxation stops, often at its first step in the second functional, once it is predicted to gain under 4 meV more in the first or 8 meV in the second, and that gain is counted. One that runs out of steps may have up to 50 meV left. The size correction (after Kumagai and Oba) uses a static permittivity of 17.3.", "Only the nearest neighbours are listed, so longer bonds may be left out.", "The remaining notes are on the crystal's structure and ground state.", "The gap in r²SCAN is typically 20 to 30% too narrow, by our tests."], "caution": "Some of these results are doubtful; see the notes after them.", "values": {"host_band_gap_eV": 4.94, "stable_charges": [1, 0], "transition_levels": [{"charges": "+1/0", "above_valence_band_eV": null, "below_conduction_band_eV": null}]}, "structure": {"cell": {"a": 11.379}, "sites": [["La", "8a", 0, 0, 0], ["La", "24d", 0.2789, 0, 0.25], ["O", "48e", 0.102, 0.1393, 0.6285]], "relaxed_in": "r²SCAN", "starting_structure": "a calculated one from the Materials Project"}, "ground_state": {"method": "r²SCAN", "program": "our DFT code", "energy_above_hull_meV_per_atom": 0, "magnetic_order": "none"}, "notes_on_the_results": {"notes": ["VASP then relaxed the perfect cell and two of the defect's structures in HSE06, on the same lattice. The perfect cell's atoms moved by up to 0.01 Å, which gained 0.00 eV, and the defect's structures were given the same moves beforehand. The valence-band top is the perfect cell's highest level, moved by r²SCAN's step from its k-point to the true top. The gap of 4.94 eV is HSE06's by our DFT code on r²SCAN's structure, plus the 0.02 eV by which relaxing widened it at the cell's k-point.", "A carrier that is widely spread in r²SCAN isn't shown to be localised in the hybrid. In so small a cell its exchange with itself and the size correction then make its level too deep, so that isn't settled.", "With r²SCAN, VASP also relaxed the states that are stable or nearly so in a larger supercell, of 160 atoms whose images lie 16.1 Å apart, and corrected them likewise. That changed their energies by 0.00 eV at +1. HSE06 wasn't run in that cell, and its energies at those charges are given the same changes.", "As the Fermi level rises through the gap, the defect's charge goes from +1 to 0. (+1/0) isn't settled, and came out 4.44 eV above the valence-band top and 0.50 eV below the conduction-band bottom. No negative state was found to be stable in the gap.", "Counting from the valence-band top, the study from r²SCAN's energies, in HSE06's gap of 4.92 eV on r²SCAN's structure, has (+1/0) not settled.", "At a charge of +1, it has 4 La at 2.53 to 2.66 Å and 3 O at 3.03 to 3.09 Å, where O had 4 La at 2.42 to 2.50 Å and 3 O at 3.10 Å. At a charge of 0, with one unpaired electron and 83% of the atoms' spin on four La, it has 4 La at 2.52 to 2.67 Å and 2 O at 3.06 Å, where O had 4 La at 2.42 to 2.50 Å and 2 O at 3.10 Å.", "The defect's own relaxation in HSE06 gained 0.00 eV at +1 and 0.01 eV at 0. At a charge of 0 the hybrid started from a structure that may spread the electron too far in so polar a crystal, so its level may be deeper.", "The following capture's numbers are only for information, and aren't settled, since its level isn't. At a charge of 0 the defect can capture a hole from the valence-band top, which frees 4.44 eV. The atoms then move, by 3.1 amu^½ Å in mass-weighted distance, and give 0.94 eV to phonons, so the emission peaks at 3.50 eV. Of that relaxation, 0.22 eV is the correction for the cell's size, mostly for the ions' polarisation beyond it. The motion and its forces are only those within the cell. By the forces that set off that motion, the phonons' mean energy is 45 meV, and so the Huang–Rhys factor is 21. That makes the band 0.49 eV wide at half its height in the cold, and 0.58 eV at 300 K. The two states' parabolas cross 3.2 eV up, which is the classical barrier to capture without light. Any error in HSE06's gap passes into these energies.", "Much of the conduction-band bottom lies on La, whose 4f levels r²SCAN misplaces, so the defect's levels are less sure than usual. At a charge of −1 the extra electrons spread widely from each of the search's usual starting structures that settled in PBEsol, whose conduction band lies too low. So four distorted starting structures were relaxed again at a k-point where that band lies 0.29 eV higher. The lowest structure that kept those electrons localised gave no such state back at the usual k-point, with its atoms held. A DX centre isn't ruled out.", "HSE06 often makes so wide a gap too narrow, by a few tenths of an eV or, in the widest, by over 2 eV, so levels may lie further from one edge or both than is given, and one just inside the true gap may be missed.", "Another form of this crystal is 3 meV per atom lower, so this one may be unstable to a distortion that this supercell can't hold."]}, "run_times": {"this_property": ["Our DFT code, r²SCAN single point (40 atoms, 3×3×3 k-mesh): 14 s on 4 vCPUs (AMD EPYC).", "Our DFT code, HSE06 single point with band energies (40 atoms, 2×2×2 k-mesh, bands at 2 k-points): 3.7 min on 16 vCPUs (AMD EPYC).", "Our DFT code, r²SCAN single point with band energies (40 atoms, 3×3×3 k-mesh, bands at 4 k-points): 11 s on 16 vCPUs (AMD EPYC).", "Our DFT code, r²SCAN DFPT Γ-point phonons, permittivity and Born charges with their ground state (40 atoms, 3×3×3 k-mesh, further k-points of its own for the field's response): 2.3 min on 16 vCPUs (AMD EPYC).", "pydefect, finite-size charge corrections, 22 runs: 2 to 3 s each on 4 vCPUs, summing to 56 s.", "Its runs, timed or not, include those on the perfect crystal, and the semilocal search for the defect's structures."]}}